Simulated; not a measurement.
{"formula": "Ag2Au2Bi", "space_group": "C2/m", "property": "optical response and colour of a metal", "method": {"name": "r²SCAN", "program": "dft", "known_error": "In our tests on 21 metals, its reflectance near 633 nm missed the measured one by 4 percentage points in the median, but by 19 to 28 in copper, TiN and AuAl₂, and in an earlier test by 38 in VN."}, "notes": ["The spectrum is that of independent particles, without local fields or spin–orbit coupling. The free electrons' damping isn't calculated, but taken as 0.1 eV. The transitions between bands are smeared by 0.1 eV, and their lifetimes, which would smooth peaks and dips, are left out.", "A reflectance is a flat surface's at normal incidence, and the colour is that of its mirror reflection in daylight. They and ε are means over polarisations. The film is free-standing and has that mean ε, and the sunlight is AM1.5G. The sphere is far smaller than the wavelength, and a value for a range is a mean over photon energy.", "r²SCAN puts the filled d bands of Ag and Au too high, so any transitions from them begin too low, in a true metal by some tenths of an eV.", "The lowest plasmon is taken as the first energy at which ε₁ rises through zero with an ε₂ under 2, or under 5 if that zero is sharp."], "structure": {"cell": {"a": 9.596, "b": 4.247, "c": 6.74, "beta": 133.8}, "sites": [["Ag", "4i", 0.1918, 0, 0.5983], ["Au", "4i", 0.4081, 0, 0.2172], ["Bi", "2a", 0, 0, 0]], "relaxed_in": "r²SCAN", "starting_structure": "a calculated one from the Alexandria database"}, "values": {"unscreened_plasma_energy_of_free_electrons_eV": 5.51, "least_unscreened_plasma_energy_over_polarisations_eV": 4.85, "polarisation_of_plasmon_and_onset": "in the direction in which the crystal conducts best", "lowest_plasmon_eV": null, "interband_onset_eV": null, "reflectance_percent": {"450 nm": 62, "550 nm": 68, "633 nm": 69, "650 nm": 69}, "permittivity_at_633_nm": {"ε1": -14, "ε2": 23}, "interband_ε2": {"0.5 eV": 72, "0.75 eV": 63, "1 eV": 48, "1.25 eV": 36, "1.5 eV": 33, "2 eV": 22, "3 eV": 10, "5 eV": 5.2}, "plasmonic_quality_−ε1/ε2_at_633_nm": 0.59, "colour_CIELAB": {"L*": 86, "a*": -1, "b*": 5, "C*": 5}, "sunlight_absorbed_by_an_opaque_piece_percent": 30, "daylight_through_a_10_nm_film_percent": 21, "width_of_hyperbolic_range_eV": 0.0, "absorption_of_a_small_sphere_in_water_um2_per_um3": {"400 to 700 nm": 16, "700 to 1350 nm": 3.4}, "mean_interband_ε2_from_800_to_2500_nm": 49}, "ground_state": {"method": "r²SCAN", "program": "dft", "energy_above_hull_meV_per_atom": 105, "magnetic_order": "none"}, "notes_on_the_results": {"notes": ["The free electrons' plasma energy is 5.51 eV (6.3 at 13° from a, 5.3 along b and 4.8 at 31° from c). The plasmon is given for light polarised in the direction in which the crystal conducts best. That polarisation's ε₁ first rises through zero at 9.73 eV, but with an ε₂ of 2.1 that is too damped to count as a plasmon. With such a loss a zero counts only if its width is under a fifth of its energy, and this one's width is more than that energy. That polarisation has no plasmon up to 22 eV.", "For light polarised in the direction in which the crystal conducts best, the ε₂ of the transitions between bands is already over 1 at 0.3 eV, the lowest energy that is looked at, so no onset is given.", "At 633 nm, depending on the polarisation, the reflectance runs from 68 to 72%, a contrast of 4 points.", "The absorption of a small sphere of it in water has no strong, clear peak between 0.5 and 5 eV, but rises to 97 μm² per μm³ by 5 eV. The sphere's plasmon needs ε₁ near −3.5 and a small ε₂."]}, "run_times": {"this_property": ["r²SCAN single point with independent-particle optics (5 atoms, 640 k-points, 320-point k-mesh for the optics, 76 bands, k·p interpolation between the k-points): 3.0 min on 4 vCPUs (Intel Xeon)."]}}